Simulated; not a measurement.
{"formula": "LiPF6", "space_group": "R-3", "property": "orbital make-up of the electronic states", "method": {"name": "r²SCAN, with Löwdin's projections of the states", "program": "our DFT code", "known_error": "In our tests on 61 crystals, our DFT code and VASP agreed within 0.05 eV on a centre and 1 point on a share nine times in ten, but another choice of orbitals often changes a share by 10 to 60% of itself, and typically moves a centre by 0.1 eV, or by 0.3 for an early metal's d and 0.7 for a metal's p."}, "notes": ["Our DFT code projects the states on free atoms' orbitals, made orthogonal by Löwdin's method, and our own script averages over energy, so counts and shares are approximate.", "A shell's centre is the mean energy of the middle 80% of its filled states, over all its element's atoms, and its marks are the means around their 10% and 90% points. Its count includes its share of the bonds, so a formally empty shell has one too.", "What a shell has below the lowest energy that is counted, as in the 2s bands of N, O and F, is left out, so its count can be short.", "Energies are from the valence-band top, and states are counted down to −12 eV. A shell may have gaps between its marks, so its centre is a mean and needn't be a level. Weight in a distant band can pull a mark far out, and the centre too.", "The shares of the highest filled and the lowest empty state are means over any states that are degenerate with them. Those within 0.3 eV can differ, since a flatter band nearby can outweigh that state.", "The remaining notes are on the crystal's structure and ground state.", "The gap of a halide in r²SCAN is typically 25 to 35% too narrow, by our tests."], "caution": "Some of these results are doubtful; see the notes after them.", "values": {"filled_shells": {"P 3p": {"electrons_per_atom": 0.8, "centre_eV": -5.39, "lower_mark_eV": -5.6, "upper_mark_eV": -4.8}, "F 2p": {"electrons_per_atom": 5.6, "centre_eV": -2.14, "lower_mark_eV": -5.6, "upper_mark_eV": -0.1}}, "shares_within_0.3_eV_of_the_valence_band_top_percent": {"F 2p": 100}, "shares_within_0.3_eV_of_the_conduction_band_bottom_percent": {"F 2p": 13, "the rest": 86}, "shares_of_the_highest_filled_state_percent": {"F 2p": 100}, "shares_of_the_lowest_empty_state_percent": {"F 2p": 11, "the rest": 89}}, "structure": {"cell": {"a": 4.843, "c": 12.631}, "sites": [["Li", "3a", 0, 0, 0], ["P", "3b", 0, 0, 0.5], ["F", "18f", 0.0418, 0.4189, 0.2405]], "relaxed_in": "r²SCAN", "starting_structure": "a calculated one from the Materials Project"}, "ground_state": {"method": "r²SCAN", "program": "our DFT code", "energy_above_hull_meV_per_atom": 0, "magnetic_order": "none"}, "notes_on_the_results": {"notes": ["The rest of the states lies in shells that aren't named, such as most elements' outer s, or in no orbital, as between the atoms. At the conduction-band bottom it is so large that the named shells are a poor description. Most metals' empty p shells aren't projected on, so their neighbours' counts and shares take in part of that weight."]}, "run_times": {"this_property": ["Our DFT code, r²SCAN single point with density of states (8 atoms, 7×7×7 k-mesh, 14×14×14 k-mesh for the density of states): 7 s on 16 vCPUs (AMD EPYC)."]}}